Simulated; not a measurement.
{"material": "amorphous SiO₂/largely crystalline HfO₂ with an oxide layer of 75% Sr and 25% Mo", "family": "dipole layers between amorphous silica and largely crystalline hafnia", "design": {"dopant": "Sr", "codopant": "Mo", "share": 25}, "added_cations_1e14_per_cm2": {"Mo": 1.81, "Sr": 5.44}, "method": "Learned potentials made this structure. NEP89 quenched the two films, and PET-MAD relaxed them, and then, with every mass set to 25 u, melted the middle of the stack at 5000 K, held it at 3200 K for 4.5 ps, cooled it to 1400 K in 9 ps and then to 100 K, and relaxed it. r²SCAN at 500 eV (PAW, Γ point, dipole correction) then relaxed it for up to 12 steps, towards 0.12 eV/Å. Atoms tagged 0 stayed where the potentials put them, and those tagged 2 moved as one body. The undoped stacks' and crystalline oxides' values were calculated beforehand in the DFT code, with the same PAW files. A threshold shift is the vacuum step of a blank, which is the same stack with a layer of HfO₂, less this stack's.", "check_against_measurements": "This method missed its check: for six elements, differences between mean shifts were 0.32 V off, where 0.25 was allowed and predicting no change gives 0.44. That supports a large change's direction, and not its size. The other quantities are unchecked. No measured shift was compared for Mo. Measured with Sr alone, in other stacks: the most negative of five caps of unknown dose (Kirsch et al., Applied Physics Letters, 2008), whose shifts were 0.25 to 0.6 V in size (Sivasubramani et al., VLSI Symposium 2007).", "limits": "There is no silicon channel, gate metal or fixed charge, and the layer was put at the interface by hand. The potentials have no explicit long-range electrostatics. PET-MAD's energies favour large dipoles more than r²SCAN's do, so it probably exaggerates differences between layers. The slab's free faces can set its gap. The melt's height is fixed by an assumed volume for each oxide, which the added thickness mostly repeats.", "note": "This is one small glass. Its step scatters from glass to glass by 0.6 to 1.2 V, depending on the layer, so only the mean of many is a prediction. A state's shares are as the DFT code divides it among the atoms, and another division would give other shares.", "zero_of_the_shifts": "The blank only adds HfO₂ to HfO₂, which should shift nothing, yet its vacuum step lies 0.26 ± 0.05 V from that of the stack with no layer, for an unknown cause. So the zero of these shifts is unsure by about that much, and those from the blank were mostly more negative than the measured ones.", "threshold_shift_of_all_cells_V": {"mean": -0.851, "standard_error": 0.081, "cells": 127, "mean_from_the_stack_with_no_layer": -0.588}, "r2SCAN": {"vacuum_step_hafnia_less_silica_eV": -0.648, "slab_gap_eV": 2.245, "highest_filled_state_shares": {"O": 0.93, "Si": 0.0, "Hf": 0.05, "Sr": 0.02, "Mo": 0.0}, "lowest_empty_state_shares": {"O": 0.37, "Si": 0.0, "Hf": 0.04, "Sr": 0.0, "Mo": 0.59}, "threshold_shift_V": -0.302, "largest_force_left_eV_per_angstrom": 0.103, "dopants": {"Mo": {"effective_coordination_number": 4.48, "oxygen_bond_angstrom": 1.823, "share_of_its_oxygens_on_Si": 0.1, "share_of_its_oxygens_on_Hf": 0.5}, "Sr": {"effective_coordination_number": 5.04, "oxygen_bond_angstrom": 2.495, "share_of_its_oxygens_on_Si": 0.42, "share_of_its_oxygens_on_Hf": 0.54}}, "Si_O_Si_bridges": 44, "oxygens_on_one_Si": 8, "O_O_bonds": 0}, "structure_from_the_learned_potentials": {"cell_angstrom": [10.5, 10.5, 29.0], "elements": "O O O O Si O O Si O O O Si O O Si O O Si O O O O O O O O O O Si O Si O Si O O Si O Si O O O O Si O Si O O Si O O Si Si Si O O Si O O O O O Si Si O Si Si O Si Si Si O O O O O O O O O O Hf Hf Hf Hf Hf O Hf O O Hf Hf O O O O O O O O Hf O O O Hf Hf O Hf O O Hf Hf O Hf O O Hf O O O O O O Hf O O Hf Hf Hf O O Hf Hf Hf O Hf O O O O O O O O O Sr O Sr Sr Sr O O O O Mo O Sr O O O Sr O O O Mo", "tags": "01000010101100001000110010110110011101110110101010101000111111100011011021212121222121112212122222112212122111122221211112211211211122221111122111111111111111111111", "positions_angstrom": [[1.927, 1.31, 7.44], [2.015, 4.24, 10.934], [3.949, 4.829, 5.669], [0.362, 1.265, 5.319], [1.901, 1.433, 5.807], [4.692, 8.739, 5.184], [4.518, 0.443, 11.667], [2.369, 4.428, 5.798], [3.995, 9.665, 14.027], [0.579, 6.617, 7.242], [2.412, 6.814, 10.284], [6.519, 6.201, 10.49], [9.398, 4.539, 7.02], [5.057, 4.369, 7.869], [8.849, 8.543, 5.864], [2.846, 0.21, 5.292], [9.028, 0.655, 13.619], [0.757, 1.27, 8.556], [10.086, 7.746, 5.143], [2.122, 8.178, 5.664], [0.618, 8.719, 18.411], [7.3, 6.613, 11.774], [7.41, 8.107, 5.231], [7.438, 3.297, 8.245], [5.28, 2.455, 9.784], [5.612, 6.641, 6.478], [4.568, 7.998, 9.275], [8.089, 9.225, 10.147], [5.364, 5.053, 6.438], [10.381, 3.174, 12.105], [3.783, 9.697, 12.438], [6.166, 9.104, 7.303], [8.04, 3.655, 6.768], [1.822, 1.588, 11.546], [0.24, 5.267, 9.39], [8.458, 8.012, 9.022], [9.86, 1.13, 7.752], [4.123, 10.068, 15.639], [6.348, 0.906, 14.033], [0.542, 2.54, 9.533], [2.357, 2.89, 5.245], [9.852, 7.745, 9.929], [10.372, 6.902, 13.26], [6.804, 4.389, 5.957], [1.041, 2.926, 11.064], [1.598, 4.3, 7.254], [4.19, 8.255, 11.832], [5.981, 8.136, 5.995], [10.24, 10.224, 11.368], [1.528, 5.65, 5.044], [5.538, 1.008, 10.512], [9.491, 1.085, 6.164], [6.047, 3.665, 9.003], [8.904, 10.156, 5.713], [3.611, 9.394, 7.49], [0.962, 7.053, 5.725], [2.169, 9.7, 12.092], [0.477, 6.126, 11.908], [7.246, 6.916, 9.148], [1.337, 0.038, 9.481], [6.732, 4.59, 10.159], [9.409, 8.841, 11.104], [3.932, 7.294, 10.56], [8.875, 8.168, 7.438], [4.966, 9.235, 8.382], [0.256, 5.11, 7.758], [4.903, 6.039, 10.693], [1.311, 5.675, 10.599], [3.306, 9.262, 5.891], [1.284, 0.129, 11.099], [5.437, 10.465, 9.299], [8.444, 2.309, 5.944], [2.492, 6.583, 23.894], [2.452, 0.252, 20.312], [2.487, 1.334, 23.897], [2.47, 2.863, 20.169], [5.989, 9.023, 23.953], [7.596, 5.582, 18.248], [4.236, 1.373, 21.943], [5.897, 2.777, 19.966], [9.49, 5.212, 22.423], [4.24, 2.626, 23.527], [0.741, 7.875, 23.524], [9.303, 4.154, 18.452], [7.738, 7.876, 23.524], [4.157, 8.265, 18.263], [0.737, 7.022, 19.826], [9.599, 0.141, 19.884], [7.739, 1.376, 21.942], [0.74, 2.625, 23.525], [0.807, 1.758, 19.789], [2.49, 9.024, 23.956], [4.285, 0.314, 18.404], [0.741, 4.097, 22.136], [0.736, 1.374, 21.941], [2.49, 3.774, 23.954], [9.488, 6.58, 23.895], [7.737, 6.625, 21.94], [4.16, 5.599, 18.29], [2.556, 9.579, 18.566], [5.988, 6.582, 23.894], [9.49, 3.771, 23.948], [2.487, 5.552, 20.332], [2.492, 10.462, 22.428], [2.434, 2.097, 16.556], [5.989, 1.333, 23.897], [5.989, 5.212, 22.424], [7.814, 8.306, 18.091], [9.508, 5.493, 20.158], [7.695, 6.817, 19.812], [4.178, 1.695, 19.869], [7.739, 9.348, 22.137], [5.99, 10.462, 22.427], [9.49, 9.02, 23.948], [5.99, 3.774, 23.951], [7.622, 1.652, 19.811], [4.237, 6.623, 21.938], [7.636, 2.973, 18.246], [6.027, 8.022, 19.923], [1.59, 0.905, 18.038], [5.958, 5.511, 20.275], [4.239, 4.096, 22.137], [4.239, 7.874, 23.525], [9.383, 4.33, 16.515], [0.702, 3.283, 18.394], [7.74, 2.626, 23.525], [5.868, 9.485, 18.483], [5.839, 4.28, 18.399], [4.24, 9.346, 22.138], [1.128, 5.99, 18.178], [2.442, 4.372, 18.634], [4.223, 6.913, 19.838], [9.491, 10.462, 22.425], [0.743, 9.348, 22.138], [2.49, 5.211, 22.424], [7.739, 4.098, 22.136], [4.028, 2.983, 18.196], [2.314, 4.1, 16.425], [9.423, 2.637, 20.021], [1.204, 1.656, 15.175], [5.984, 0.21, 20.292], [9.49, 1.33, 23.897], [0.738, 6.623, 21.94], [2.47, 8.079, 20.051], [2.416, 6.731, 16.235], [4.032, 1.203, 15.725], [8.708, 4.724, 11.695], [6.423, 1.769, 16.324], [0.111, 3.681, 14.616], [9.551, 8.195, 12.598], [2.764, 9.406, 16.312], [5.531, 9.653, 16.348], [9.392, 8.022, 19.938], [7.619, 1.479, 13.039], [6.003, 4.15, 16.46], [7.653, 5.661, 15.689], [9.376, 5.807, 13.876], [0.96, 7.42, 14.318], [7.801, 3.179, 13.485], [0.551, 9.932, 14.646], [9.656, 9.952, 16.837], [7.569, 0.276, 18.276], [6.996, 1.188, 11.272], [9.262, 9.432, 18.444]]}, "structure_after_r2SCAN": {"cell_angstrom": [10.5, 10.5, 29.0], "elements": "O O O O Si O O Si O O O Si O O Si O O Si O O O O O O O O O O Si O Si O Si O O Si O Si O O O O Si O Si O O Si O O Si Si Si O O Si O O O O O Si Si O Si Si O Si Si Si O O O O O O O O O O Hf Hf Hf Hf Hf O Hf O O Hf Hf O O O O O O O O Hf O O O Hf Hf O Hf O O Hf Hf O Hf O O Hf O O O O O O Hf O O Hf Hf Hf O O Hf Hf Hf O Hf O O O O O O O O O Sr O Sr Sr Sr O O O O Mo O Sr O O O Sr O O O Mo", "tags": "01000010101100001000110010110110011101110110101010101000111111100011011021212121222121112212122222112212122111122221211112211211211122221111122111111111111111111111", "positions_angstrom": [[1.927, 1.31, 7.44], [1.94, 4.224, 10.989], [3.949, 4.829, 5.669], [0.362, 1.265, 5.319], [1.901, 1.433, 5.807], [4.692, 8.739, 5.184], [4.38, 0.435, 11.572], [2.369, 4.428, 5.798], [3.791, 9.645, 13.905], [0.579, 6.617, 7.242], [2.352, 6.779, 10.276], [6.453, 6.175, 10.434], [9.398, 4.539, 7.02], [5.057, 4.369, 7.869], [8.849, 8.543, 5.864], [2.846, 0.21, 5.292], [8.857, 0.555, 13.476], [0.757, 1.27, 8.556], [10.086, 7.746, 5.143], [2.122, 8.178, 5.664], [0.077, 8.789, 18.203], [7.207, 6.621, 11.719], [7.41, 8.107, 5.231], [7.438, 3.297, 8.245], [5.186, 2.457, 9.722], [5.612, 6.641, 6.478], [4.551, 7.986, 9.252], [7.979, 9.184, 10.087], [5.364, 5.053, 6.438], [10.266, 3.157, 12.069], [3.653, 9.665, 12.323], [6.166, 9.104, 7.303], [8.04, 3.655, 6.768], [1.711, 1.542, 11.561], [0.207, 5.25, 9.38], [8.397, 7.973, 8.991], [9.86, 1.13, 7.752], [3.765, 10.128, 15.474], [6.182, 0.785, 13.91], [0.544, 2.54, 9.524], [2.357, 2.89, 5.245], [9.781, 7.73, 9.902], [10.203, 6.9, 13.207], [6.804, 4.389, 5.957], [0.967, 2.904, 11.082], [1.598, 4.3, 7.254], [4.15, 8.23, 11.776], [5.981, 8.136, 5.995], [10.121, 10.229, 11.271], [1.528, 5.65, 5.044], [5.43, 1.02, 10.464], [9.491, 1.085, 6.164], [6.026, 3.64, 8.985], [8.904, 10.156, 5.713], [3.611, 9.394, 7.49], [0.962, 7.053, 5.725], [2.064, 9.595, 11.934], [0.357, 6.114, 11.884], [7.204, 6.854, 9.082], [1.296, 0.017, 9.446], [6.674, 4.553, 10.159], [9.302, 8.839, 11.048], [3.875, 7.265, 10.512], [8.875, 8.168, 7.438], [4.966, 9.235, 8.382], [0.256, 5.11, 7.758], [4.836, 6.002, 10.623], [1.24, 5.652, 10.614], [3.306, 9.262, 5.891], [1.177, 0.103, 11.055], [5.413, 10.479, 9.26], [8.444, 2.309, 5.944], [1.919, 6.624, 23.657], [1.887, 0.301, 20.077], [1.915, 1.375, 23.66], [1.925, 2.904, 19.942], [5.416, 9.064, 23.715], [7.056, 5.636, 18.007], [3.664, 1.414, 21.705], [5.33, 2.837, 19.775], [8.917, 5.253, 22.185], [3.667, 2.667, 23.289], [0.168, 7.916, 23.287], [8.714, 4.18, 18.27], [7.166, 7.917, 23.287], [3.61, 8.3, 18.032], [0.205, 7.069, 19.574], [9.075, 0.179, 19.667], [7.166, 1.417, 21.704], [0.167, 2.666, 23.288], [0.247, 1.81, 19.566], [1.917, 9.065, 23.719], [3.729, 0.37, 18.164], [0.168, 4.138, 21.899], [0.163, 1.416, 21.703], [1.917, 3.816, 23.717], [8.916, 6.621, 23.657], [7.164, 6.666, 21.702], [3.603, 5.646, 18.052], [2.008, 9.631, 18.358], [5.415, 6.623, 23.657], [8.917, 3.812, 23.71], [1.92, 5.599, 20.095], [1.919, 10.503, 22.19], [2.103, 2.062, 16.367], [5.416, 1.374, 23.66], [5.417, 5.253, 22.186], [7.231, 8.35, 17.895], [8.956, 5.553, 19.917], [7.133, 6.87, 19.577], [3.629, 1.738, 19.649], [7.166, 9.39, 21.899], [5.417, 10.503, 22.19], [8.917, 9.061, 23.71], [5.417, 3.815, 23.714], [7.042, 1.702, 19.608], [3.665, 6.664, 21.7], [7.036, 3.017, 18.046], [5.458, 8.065, 19.734], [1.054, 0.979, 17.808], [5.397, 5.555, 20.021], [3.666, 4.138, 21.9], [3.666, 7.915, 23.287], [8.805, 4.26, 16.333], [0.121, 3.382, 18.244], [7.167, 2.667, 23.288], [5.337, 9.526, 18.298], [5.284, 4.33, 18.173], [3.667, 9.388, 21.9], [0.658, 6.081, 17.911], [1.876, 4.399, 18.415], [3.663, 6.955, 19.615], [8.918, 10.503, 22.188], [0.171, 9.389, 21.901], [1.917, 5.252, 22.187], [7.166, 4.139, 21.898], [3.502, 3.025, 17.982], [1.815, 4.053, 16.229], [8.837, 2.673, 19.804], [0.885, 1.628, 14.978], [5.408, 0.267, 20.061], [8.917, 1.371, 23.66], [0.166, 6.664, 21.703], [1.928, 8.134, 19.84], [2.245, 6.727, 16.095], [3.728, 1.264, 15.48], [8.588, 4.681, 11.705], [6.061, 1.878, 16.08], [-0.194, 3.704, 14.622], [9.419, 8.212, 12.542], [2.355, 9.542, 16.098], [5.13, 9.676, 16.211], [8.841, 8.076, 19.695], [7.463, 1.423, 12.974], [5.459, 4.24, 16.227], [7.216, 5.671, 15.44], [9.167, 5.839, 13.803], [0.784, 7.421, 14.256], [7.638, 3.108, 13.494], [0.227, 9.876, 14.666], [9.072, 9.914, 16.607], [7.054, 0.319, 18.088], [6.887, 1.21, 11.194], [8.699, 9.476, 18.244]]}, "run_times": ["melt and quench of 2 cells with the learned potential PET-MAD, 64 runs (164 atoms): 2,013 to 4,847 s each on 4 vCPUs (AMD EPYC, Intel Xeon).", "r²SCAN relaxation, 128 runs (164 atoms): 104 to 1,006 s each on 16 vCPUs (AMD EPYC, Intel Xeon).", "HSE06 single point, 4 runs (164 atoms): 482 to 941 s each on 16 vCPUs (AMD EPYC, Intel Xeon)."]}